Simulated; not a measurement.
{"formula": "C10H10Na2O8S2", "space_group": "P2_1/c", "property": "spin–orbit splittings at the band edges", "method": {"name": "r²SCAN with spin–orbit coupling", "program": "dft", "known_error": "In our tests on 11 semiconductors with no atom heavier than tellurium, r²SCAN's split-off energies were typically 5% under the measured ones (in Carrier and Wei, arXiv:cond-mat/0403409), while its gaps are usually too narrow, and its spin splittings have had only one test against measurement (Sakano et al., arXiv:1205.3005)."}, "notes": ["The bands, and so the gap, were made self-consistent with spin–orbit coupling, with no atom moved.", "The crystal has an inversion, which with time reversal keeps every level twofold, so no band's spins are split.", "Coordinates of k are in the reciprocal axes of the conventional cell.", "The remaining notes are on the crystal's structure and ground state.", "The gap in r²SCAN+rVV10 is typically 20 to 30% too narrow, by our tests."], "caution": "The crystal's structure or ground state is in some doubt; see the notes after the results.", "structure": {"cell": {"a": 11.388, "b": 5.481, "c": 10.557, "beta": 97.23}, "sites": [["Na", "4e", 0.0874, 0.0976, 0.1599], ["H", "4e", 0.1227, 0.1456, 0.8806], ["H", "4e", 0.1336, 0.5798, 0.2943], ["H", "4e", 0.3156, 0.237, 0.8662], ["H", "4e", 0.3201, 0.5635, 0.6419], ["H", "4e", 0.4674, -0.0196, 0.7919], ["C", "4e", 0.3529, 0.6298, 0.0273], ["C", "4e", 0.3865, 0.6787, 0.6076], ["C", "4e", 0.4077, 0.2232, 0.3968], ["C", "4e", 0.4385, 0.0247, 0.4802], ["C", "4e", 0.4929, 0.1326, 0.8545], ["O", "4e", 0.0922, 0.0752, 0.7979], ["O", "4e", 0.1351, 0.7354, 0.5424], ["O", "4e", 0.1745, 0.1692, 0.5173], ["O", "4e", 0.1833, 0.6077, 0.8395], ["S", "4e", 0.1994, 0.5813, 0.9792]], "relaxed_in": "r²SCAN+rVV10", "starting_structure": "a measured one from the Crystallography Open Database"}, "values": {"r²SCAN_gap_without_the_coupling_eV": 3.07, "r²SCAN_gap_with_the_coupling_eV": 3.07, "valence_top_at": "zone-boundary point k = (0.5, 0.5, −0.5)", "conduction_bottom_at": "zone-boundary point k = (0, 0.5, 0.5)", "valence_spin_splitting_meV": 0, "valence_spin_splitting_coefficient_α_eV_Å": 0, "conduction_spin_splitting_meV": 0, "conduction_spin_splitting_coefficient_α_eV_Å": 0}, "ground_state": {"method": "r²SCAN+rVV10", "program": "dft", "energy_above_hull_meV_per_atom": 147, "magnetic_order": "none"}, "notes_on_the_results": {"notes": ["Without the coupling, neither edge is a threefold level that lies clear of the other bands, so no split-off energy is given.", "The remaining notes are on the crystal's structure and ground state.", "Its volume ends 5% smaller than in the measured structure from which it began."]}, "run_times": {"this_property": ["r²SCAN single point, 2 runs (64 atoms): 9 s (16 k-points) and 17 s (72 k-points) on 16 vCPUs (AMD EPYC).", "r²SCAN single point with band energies, 2 runs (64 atoms, 16 k-points): 15 s (bands at 23 k-points) and 37 s (bands at 67 k-points) on 16 vCPUs (AMD EPYC).", "r²SCAN+SOC single point with band energies (64 atoms, 16 k-points, with a search for the band edges over many further k-points): 49 s on 16 vCPUs (AMD EPYC).", "Together these used 34 vCPU-minutes."]}}